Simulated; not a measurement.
{"material": "amorphous Zr₅₃Ta₄₇ oxide", "family": "optical oxide films and glasses", "design": {"base": "Zr", "second": "Ta", "second_percent": 47, "third": null, "third_percent": 0, "fourth": null, "fourth_percent": 0}, "nominal_atomic_percent": {"O": 69.09, "Ta": 14.53, "Zr": 16.38}, "method": "One cell of this glass, which learned potentials quenched from the melt and DFT then relaxed. One cell's values scatter about the glass's. Springs kept the hot anions from pairing. So fast a quench leaves more disorder than a real glass has, and the composition may really crystallise or unmix. VASP then calculated the cells in r²SCAN+rVV10 at one k-point, without spin. A cell counts as relaxed if no force is over 0.15 eV/Å. A learned potential proposes how the ions follow a strain or a field, and directions in which it slides are pinned. That can leave one cell's modulus a fifth too high. The moduli are Voigt's averages, an upper bound. Neighbours are counted within 1.32 times the cation's usual distance to its three nearest anions, and their means are over the cations. The mean bond length averages each kind of bond's median. The formation energy is from the elements' crystals and molecules, whose runs had their own cutoff and k-meshes, with no correction. The electrons' responses are plain r²SCAN's. The spectrum is of independent electrons on a finer mesh, with the empty bands raised by HSE06's shift. Tauc's line is fitted where α is 30,000 to 200,000 per cm, and no gap is given where it ends well below the cells' lowest transitions. The index is at 633 nm, from ε∞ in a finite field, with that spectrum's dispersion.", "check_against_measurements": {"summary": "Against measurements on dense films and bulk glasses of oxides and oxynitrides, this method's mean error, and its root-mean-square error in a change, were: density 1% low and 5% (45 cases); Young's modulus 18% low and 21% (29 cases); index 1% high and 3% (34 cases); dielectric constant κ 3% low and 37% (76 cases); Tauc gap 13% low and 23% (31 cases, and 1 with no value). Over amorphous materials of all sorts, they were 1% high and 2% for 50 bond lengths, and 1% high and 13% for 53 coordination numbers. No formation energy or thermal conductivity was compared.", "properties": {"density": {"bar": "met", "least_change_taken_as_resolved": "12%"}, "Young's modulus": {"bar": "missed, with an error in a change of 21% (23% among films), against a bar of 11% and 64% for predicting no change", "least_change_taken_as_resolved": "26%"}, "refractive index": {"bar": "missed, with an error in a change of 4.1% among films, against a bar of 3.5% and 19% for predicting no change", "least_change_taken_as_resolved": "7%"}, "dielectric constant κ": {"bar": "missed, with an error in a change of 37% (45% among films), against a bar of 15% and 90% for predicting no change", "least_change_taken_as_resolved": "57%"}, "Tauc gap": {"bar": "missed, with an error in a change of 23%, against a bar of 9% and 39% for predicting no change", "least_change_taken_as_resolved": "26%"}, "mean bond length": {"bar": "missed, with an error in a change of 2.7% among films, against a bar of 2% and 22% for predicting no change", "least_change_taken_as_resolved": "4%"}, "mean coordination number": {"bar": "missed, with an error in a change of 13% (15% among films), against a bar of 10% and 69% for predicting no change", "least_change_taken_as_resolved": "17%"}}}, "known_limit": "In the comparison with measurements, five of nine films with much La or Zr had a calculated κ of 1.6 to 1.8 times the measured one, though two of LaLuO₃ had a third too little. So a rise in κ that comes from adding either may not be real.", "atoms_in_the_cell": {"O": 67, "Ta": 14, "Zr": 16}, "density_g_per_cm3": 6.812, "youngs_modulus_gpa": 114.16, "mean_coordination": 6.067, "mean_bond_length_angstrom": 2.051, "formation_energy_ev_per_atom": -3.357, "static_dielectric_constant": 22.617, "refractive_index": 2.18, "tauc_gap_ev": 4.87, "bulk_modulus_gpa": 99.316, "shear_modulus_gpa": 43.625, "electronic_dielectric_constant": 4.568, "hse06_gap_between_levels_at_gamma_ev": 4.922, "failures": [], "structure_from_the_learned_potential": {"cubic_cell_side_angstrom": 10.761, "positions_angstrom": {"O": [[0.972, 4.791, 7.059], [8.481, 9.097, 3.583], [5.739, 2.489, 8.337], [4.545, 0.318, 7.073], [0.509, 7.175, 6.112], [9.628, 6.113, 3.034], [0.297, 10.464, 10.452], [2.112, 0.332, 7.186], [1.954, 0.595, 2.286], [4.647, 6.936, 2.489], [7.363, 4.484, 9.457], [6.818, 3.28, 3.447], [0.742, 1.864, 4.327], [10.571, 5.986, 0.241], [10.291, 3.886, 9.501], [0.559, 7.935, 3.444], [8.205, 10.293, 10.021], [7.368, 6.934, 2.333], [6.046, 9.096, 1.012], [8.137, 3.207, 6.314], [3.272, 8.967, 8.989], [1.899, 5.843, 9.109], [6.059, 7.593, 4.888], [9.25, 5.476, 7.59], [7.961, 0.269, 1.723], [3.433, 3.086, 6.893], [9.203, 7.702, 8.649], [1.524, 10.151, 4.964], [5.823, 2.506, 5.63], [9.142, 2.152, 3.284], [1.703, 2.791, 1.129], [9.53, 8.456, 1.058], [8.358, 1.981, 8.596], [6.691, 0.522, 4.008], [10.336, 10.07, 7.647], [2.637, 0.681, 9.93], [7.183, 10.635, 7.313], [7.88, 5.253, 4.515], [10.757, 2.259, 7.14], [6.749, 8.201, 8.213], [5.23, 0.099, 9.538], [6.501, 5.425, 6.904], [5.09, 0.878, 1.867], [4.119, 8.708, 6.394], [8.556, 8.288, 6.126], [5.431, 4.973, 0.926], [9.161, 0.379, 5.423], [0.991, 8.118, 9.211], [10.346, 10.706, 2.585], [8.482, 4.457, 1.344], [9.883, 1.733, 0.745], [4.528, 4.803, 8.905], [4.968, 5.094, 4.435], [4.723, 7.237, 10.292], [2.6, 5.543, 0.863], [2.239, 3.307, 9.086], [4.051, 3.022, 2.661], [4.262, 2.594, 10.418], [3.413, 8.926, 4.035], [10.731, 3.839, 2.495], [7.558, 6.757, 10.633], [10.2, 4.398, 4.927], [6.81, 2.363, 0.127], [4.008, 0.885, 4.502], [2.321, 8.607, 1.117], [3.441, 6.081, 6.529], [2.527, 5.89, 3.851]], "Ta": [[2.97, 4.682, 7.707], [5.658, 3.886, 10.165], [7.09, 1.798, 7.279], [6.406, 4.356, 5.379], [8.873, 4.063, 3.161], [8.58, 9.257, 7.654], [8.5, 0.161, 3.647], [5.889, 7.279, 1.057], [9.099, 6.618, 1.143], [3.34, 10.309, 5.621], [5.411, 1.897, 3.604], [0.358, 1.922, 2.488], [10.033, 3.901, 6.733], [9.506, 10.325, 0.645]], "Zr": [[3.237, 1.456, 0.99], [0.617, 6.225, 4.348], [0.296, 0.691, 5.954], [7.572, 6.306, 8.491], [2.707, 7.4, 10.379], [1.442, 10.042, 8.904], [6.424, 0.259, 0.359], [3.706, 1.737, 8.461], [8.766, 2.98, 10.365], [4.148, 7.12, 4.886], [3.809, 5.047, 2.396], [1.211, 4.299, 10.528], [1.745, 9.347, 2.881], [7.854, 7.379, 4.31], [5.072, 9.374, 8.187], [0.239, 6.675, 7.982]]}}, "structure_relaxed_by_dft": {"cubic_cell_side_angstrom": 10.728, "positions_angstrom": {"O": [[0.978, 4.791, 7.006], [8.496, 9.075, 3.576], [5.72, 2.501, 8.305], [4.548, 0.323, 7.027], [0.512, 7.189, 6.106], [9.599, 6.086, 3.051], [0.311, 10.456, 10.432], [2.123, 0.342, 7.151], [1.956, 0.607, 2.284], [4.616, 6.91, 2.5], [7.351, 4.471, 9.429], [6.825, 3.259, 3.451], [0.739, 1.841, 4.325], [10.517, 5.903, 0.208], [10.253, 3.855, 9.318], [0.559, 7.869, 3.456], [8.198, 10.217, 9.964], [7.36, 6.909, 2.339], [6.037, 9.075, 1.042], [8.099, 3.218, 6.308], [3.255, 8.936, 8.947], [1.888, 5.82, 9.065], [6.06, 7.58, 4.848], [9.199, 5.504, 7.549], [7.958, 0.283, 1.694], [3.448, 3.099, 6.837], [9.174, 7.693, 8.669], [1.495, 10.09, 4.959], [5.815, 2.481, 5.605], [9.124, 2.126, 3.273], [1.707, 2.794, 1.113], [9.54, 8.4, 1.054], [8.321, 1.961, 8.558], [6.653, 0.494, 3.973], [10.313, 10.044, 7.642], [2.628, 0.68, 9.884], [7.13, 10.581, 7.309], [7.839, 5.25, 4.51], [0.025, 2.22, 7.153], [6.725, 8.188, 8.23], [5.199, 0.099, 9.509], [6.46, 5.432, 6.898], [5.087, 0.88, 1.846], [4.107, 8.68, 6.358], [8.523, 8.262, 6.15], [5.417, 4.97, 0.927], [9.08, 0.421, 5.436], [0.981, 8.094, 9.214], [10.334, 10.657, 2.566], [8.477, 4.44, 1.357], [9.875, 1.77, 0.743], [4.506, 4.818, 8.881], [4.949, 5.062, 4.403], [4.719, 7.235, 10.264], [2.572, 5.512, 0.832], [2.234, 3.281, 9.022], [4.038, 2.999, 2.632], [4.244, 2.592, 10.378], [3.405, 8.93, 3.997], [0.003, 3.846, 2.554], [7.531, 6.738, 10.62], [10.128, 4.37, 4.973], [6.802, 2.356, 0.109], [3.971, 0.914, 4.474], [2.304, 8.59, 1.114], [3.435, 6.081, 6.481], [2.517, 5.852, 3.834]], "Ta": [[2.96, 4.692, 7.651], [5.631, 3.882, 10.123], [7.045, 1.774, 7.226], [6.38, 4.352, 5.378], [8.842, 4.045, 3.194], [8.55, 9.246, 7.692], [8.472, 0.179, 3.637], [5.875, 7.25, 1.075], [9.065, 6.558, 1.156], [3.327, 10.28, 5.588], [5.385, 1.891, 3.585], [0.378, 1.931, 2.475], [9.994, 3.864, 6.809], [9.495, 10.261, 0.653]], "Zr": [[3.234, 1.434, 0.976], [0.616, 6.158, 4.374], [0.278, 0.678, 5.94], [7.539, 6.299, 8.479], [2.698, 7.378, 10.346], [1.436, 10.019, 8.873], [6.42, 0.247, 0.341], [3.686, 1.739, 8.409], [8.737, 2.975, 10.311], [4.151, 7.122, 4.828], [3.766, 5.019, 2.385], [1.2, 4.272, 10.454], [1.688, 9.316, 2.873], [7.88, 7.373, 4.333], [5.05, 9.334, 8.15], [0.227, 6.673, 7.961]]}}, "run_times": ["melt and quench on the learned potential PET-MAD-S 1.6 (with VASP's single points, to correct its pressure), 6 runs (97 atoms): 6,082 to 6,487 s each on 4 vCPUs (AMD EPYC, Intel Xeon).", "r²SCAN+rVV10 relaxation in VASP, 6 runs (97 atoms): 299 to 1,102 s each on 16 vCPUs (AMD EPYC, Intel Xeon).", "r²SCAN response to a field in VASP, 4 runs (97 atoms): 946 to 2,533 s each on 16 vCPUs (AMD EPYC, Intel Xeon).", "r²SCAN+rVV10 force constants in VASP, 4 runs (97 atoms): 512 to 676 s each on 16 vCPUs (AMD EPYC).", "r²SCAN+rVV10 elastic constants in VASP, 6 runs (97 atoms): 746 to 2,002 s each on 16 vCPUs (AMD EPYC, Intel Xeon).", "HSE06 levels in VASP, 4 runs (97 atoms): 162 to 438 s each on 16 vCPUs (AMD EPYC, Intel Xeon).", "r²SCAN optical spectrum in VASP, 4 runs (97 atoms): 579 to 1,403 s each on 16 vCPUs (AMD EPYC, Intel Xeon)."]}